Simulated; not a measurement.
{"formula": "Sn2SeS", "space_group": "Pmn2_1", "property": "lattice thermal conductivity", "of": {"temperature_K": 600}, "method": {"name": "the phonons' Boltzmann equation with three-phonon, four-phonon and isotope scattering, and wave-like tunnelling between branches, on forces from r²SCAN+rVV10", "program": "The DFT code, phono3py 4.13 and FourPhonon 1.3, with our own scripts for the force constants", "known_error": "In our tests near 300 K, some in PBEsol, crystals that were too anharmonic for this method or had imaginary modes came out at 0.3 to 4 times the measured value."}, "notes": ["Se and S are ordered here on sites with like surroundings, over which a real sample may mix them at random. The conductivity is the ordered model's. Scattering by disorder is left out, so the disordered alloy's may be several times lower, above all where it mixes unlike masses.", "An element's sites are numbered in the order in which the structure lists them.", "Wavevectors q are in the reciprocal axes of the conventional cell.", "The values leave out spin–orbit coupling."], "caution": "Some of these results are doubtful; see the notes after them.", "values": {"conductivity_W_per_m_K": null}, "structure": {"cell": {"a": 4.038, "b": 11.342, "c": 4.524}, "sites": [["Sn", "2a", 0, 0.1278, 0], ["Sn", "2a", 0, 0.6364, 0.2549], ["Se", "2a", 0, 0.3952, 0.349], ["S", "2a", 0, 0.9019, 0.8756]], "relaxed_in": "r²SCAN+rVV10", "starting_structure": "a calculated one from the Open Quantum Materials Database"}, "ground_state": {"method": "r²SCAN+rVV10", "program": "dft", "energy_above_hull_meV_per_atom": 5, "magnetic_order": "none"}, "notes_on_the_results": {"notes": ["The conductivity isn't settled, since in displacements as large as thermal motion's at 600 K the cubic forces are 31.4% of the harmonic ones, and we trust force constants of the lattice at rest only up to 30%. Its phonons' widths are on average 5.0% of their frequencies. The fitted force constants give no imaginary phonon.", "The solution itself came to 0.87 W/(m K), as a mean over directions. That and the figures below may be far off, and count as no values. In our tests, crystals that were too anharmonic mostly came out at 0.4 to 0.9 times their measured conductivities, but CuI at 4 times. The force constants were fitted to the forces in 178 randomly displaced supercells, with Born charges found by perturbation theory with r²SCAN.", "By direction, the solution came to 1.41 W/(m K) along a, 0.44 along b and 0.76 along c. The lowest isn't settled, since much of it is tunnelling between modes, which this method overestimates across weakly bound layers or chains.", "The heat capacity is 1.58 MJ/(m³ K). In displacements as large as classical thermal motion's, the cubic forces are 31% of the harmonic ones. The strongest bonds set that figure, which says little of a loosely held atom. Over all the modes, most of which carry little heat, the phonons' widths are on average 5.0% of their frequencies. Four-phonon collisions make 20% of the scattering of those that carry the heat.", "Half of the heat is carried by phonons below 37 cm⁻¹, and nine tenths below 141, in a spectrum that reaches 293. Half is carried by free paths of over 6.6 nm, in modes that hold 1.8% of the heat capacity. Half is carried by phonons that are faster than 1.5 km/s, and half by those that live longer than 3.9 ps. These medians follow whichever modes still carry the heat, so more scattering can raise them.", "By frequency, in steps of 20 cm⁻¹ from zero, the shares of the heat are 24, 28, 18, 13, 5, 1, 1, 3 and 3%, with 4% above 180. By branch, counted from the lowest at each wavevector, the first 6 carry 21, 18, 18, 5, 6 and 6%, and the other 18 together 26%.", "These are the 8 modes with the largest shares of the heat on this mesh of 1,275 wavevectors, each with its number of equivalent wavevectors, its frequency, speed and lifetime, and their joint share: branch 3 at q = (1/17, 0, 0), ×2, 18 cm⁻¹, 3.6 km/s, 30 ps, 2.8%; branch 3 at q = (0, 0, 1/15), ×2, 13 cm⁻¹, 2.6 km/s, 54 ps, 2.6%; branch 3 at q = (1/17, 1/5, 1/15), ×8, 31 cm⁻¹, 3.2 km/s, 7.2 ps, 1.8%; branch 3 at q = (1/17, 0, 1/15), ×4, 26 cm⁻¹, 3.6 km/s, 11 ps, 1.8%; branch 2 at q = (1/17, 0, 0), ×2, 11 cm⁻¹, 2.5 km/s, 41 ps, 1.8%; branch 2 at q = (0, 0, 1/15), ×2, 12 cm⁻¹, 2.4 km/s, 35 ps, 1.4%; branch 3 at q = (1/17, 1/5, 0), ×4, 25 cm⁻¹, 3.1 km/s, 9.9 ps, 1.4%; branch 1 at q = (1/17, 1/5, 1/15), ×8, 13 cm⁻¹, 1.8 km/s, 16 ps, 1.3%. The modes nearest Γ also stand for the longer waves that the mesh misses, so their shares, and those of the lowest frequencies, depend on the mesh. The four-phonon rates are sampled at random, so the lifetime and share of a mode that is scattered mostly that way can be far off.", "It would be 27% higher without four-phonon scattering, 1% higher with one isotope of each element, and 3% lower by relaxation times, which treat every collision as resisting the flow. Tunnelling between modes gives 13% of it, or 0.11 W/(m K), which is left out of the shares of the heat above. Our own correction for the longest sound waves, which phono3py's mesh samples poorly, gives 9% of the conductivity. In grains of 100 nm, whose walls scatter every phonon, it is 0.76 W/(m K), or 87% as much. That includes 0.11 W/(m K) of tunnelling, which was calculated again with the walls' scattering added to the modes' widths. Of the heat in those grains, tunnelling aside, half is carried below 44 cm⁻¹ and nine tenths below 153, and the lowest three branches carry 51%. Tunnelling isn't calculated again for the mean values without four-phonon scattering and with one isotope of each element, but is held at 0.11 W/(m K).", "By the fitted force constants, the lowest optical mode at Γ is 37 cm⁻¹, moving the atoms mostly along c, with 80% of its kinetic energy on Sn (45% on Sn1 and 35% on Sn2) and 11% on Se; and the lowest mode of the waves that double the cell, at q = (0, 1/2, 0), is 25 cm⁻¹, moving the atoms mostly along c, with 65% of its kinetic energy on Sn (63% on Sn2) and 35% on Se. Under 40 cm⁻¹ the fit can be off by tens of cm⁻¹, and can hide a weak instability. A mode can be low because its atoms are heavy, so these shares needn't show which atom is held most loosely.", "At 600 K its phonons are strongly damped. Heat then also shifts their frequencies, which is left out, and can change the value by a third or more.", "A separate calculation of its harmonic spectrum, by frozen waves, found no imaginary mode at its own wavevectors.", "The remaining notes are on the crystal's structure and ground state.", "At its size, the gap in r²SCAN+rVV10 is typically 20 to 40% too narrow, by our tests, and can be under half the real one."]}, "run_times": {"this_property": ["Drawing of randomly displaced supercells: 2 s on 4 vCPUs (AMD EPYC).", "r²SCAN+rVV10 single point, 144 runs: from 6 s (32 atoms, 8 k-points) to 25 s (40 atoms, 12 k-points) on 16 vCPUs, summing to 27 min.", "r²SCAN+rVV10 single point, 38 runs (24 atoms, 12 k-points): 16 to 23 s each on 4 vCPUs (AMD EPYC), summing to 12 min.", "r²SCAN DFPT permittivity and Born charges with their ground state (8 atoms, 100 k-points, 440-point k-mesh for the density and further k-points of its own for the field's response): 2.0 min on 16 vCPUs (Intel Xeon).", "phono3py and FourPhonon, phonon Boltzmann transport with three-phonon scattering and randomly sampled four-phonon processes, after a fit of force constants to given forces (8 atoms, 1,275 three-phonon q-points): 5.7 min on 16 vCPUs (AMD EPYC).", "Together these used 10 vCPU-hours."]}}